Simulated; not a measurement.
{"material": "Sc(0001) on CaF₂(111) (fluorite structure)", "family": "metal films on oxides and halides", "design": {"metal": "Sc(0001)", "substrate": "CaF2(111)"}, "interface": "Sc(0001) on CaF₂(111) (fluorite structure)", "metal_structure": "hcp", "model": "A clean film on a clean face, at 0 K. It is strained to a common cell with at least six of its atoms to a layer, and never to a smaller one or a multiple of that, even where the two lattices match, so it usually meets the face at many different sites. The work of adhesion is the work to part them, or twice the metal's surface energy if that is less. The contact angle follows from it by the Young–Dupré equation.", "method": "r²SCAN+rVV10 with PAW at 450 eV, in the DFT code. The learned potential PET-MAD searched for the face's reconstruction and the film's placing, and DFT relaxed the lowest that it found, with the ceramic's lower half held and the film's outer layers rigid. There is no dipole correction. Each material's crystal and surface energy, and an insulator's band edges, were calculated once beforehand, and aren't among this design's timed runs.", "check_against_measurements": {"summary": "The work of adhesion was compared with published wetting, mostly read at second hand (Harding 1970, Ogino 1973, Li 1992, Gladkikh 2015, and others). Nearly all is of liquid drops, whose works were divided by 0.78, the median ratio of the liquids' measured tensions to the calculated surface energies. On 46 pairs, changes were 0.73 J/m² off, against 0.84 for predicting none, but changes of substrate alone were no better than predicting none, and Fe, Co and Ni on silica came out about 1 J/m² too low. So the least change is supported only for a change of metal. A single contact angle, fitted to all pairs, does better, at 0.60. Pairs that reacted in the laboratory were left out, though some are allowed here, such as Ti on MgO. The angle was not scored, and the height and the barrier are unchecked. Three pairs that were found later, on Y₂O₃ and BaTiO₃, were missed by 0.4 to 0.6 J/m², and leave those figures nearly as they are. Only 16 of the listed crystals were compared, so the rest are unchecked, as are films of Sb, Bi and compounds.", "properties": {"work of adhesion": {"bar": "missed, with an error in a change of 0.73 J/m² where at most 0.45 was allowed, and 73% of signs right where 80% were needed", "least_change_taken_as_resolved": "0.8 J/m²"}}, "failed": {"a work of adhesion's change between two substrates": "an error in a change of 0.68 J/m², against a bar of 0.45 and 0.60 for predicting no change"}}, "work_of_adhesion_J_per_m2": 0.77, "work_to_part_J_per_m2": 0.77, "work_to_part_before_sides_relax_J_per_m2": 1.6, "work_to_part_by_PET_MAD_J_per_m2": 0.85, "given_back_as_sides_relax_J_per_m2": {"film": 0.09, "ceramic": 0.74}, "contact_angle_degrees": 119, "metal_surface_energy_J_per_m2": 1.5, "ceramic_surface_energy_mean_of_both_faces_J_per_m2": 0.6, "first_layer_above_highest_ceramic_atom_angstrom": 2.04, "first_layer_to_nearest_ceramic_atom": {"Sc–F": {"least_angstrom": 2.07, "mean_angstrom": 2.61, "film_atoms": 9, "film_atoms_near_the_least": 6, "near_means_within_angstrom": 0.35}, "Sc–Ca": {"least_angstrom": 3.59, "mean_angstrom": 3.66, "film_atoms": 9, "film_atoms_near_the_least": 9, "near_means_within_angstrom": 0.35}}, "in_the_top_angstrom_of_a_cell_of_the_bare_face": "1 F and 1 Ca", "area_angstrom2": 88.9, "film_principal_strains": [0.0177, 0.0177], "angle_as_laid_between_film_shortest_in_plane_bond_and_face_shortest_repeat_degrees": 19.1, "k_mesh": [3, 3, 1], "electron_barrier_with_HSE06_edges_eV": 1.95, "ceramic_HSE06_gap_on_its_mesh_eV": 9.53, "barrier_range_over_the_middle_atoms_eV": 0.58, "barrier_definition": "The bulk's HSE06 conduction edge, lined up on the electrostatic potential at the slab's middle atoms, less the slab's r²SCAN+rVV10 Fermi level. The range is the span of those atoms' line-ups. That span is between single sites of a thin, relaxed slab, and isn't the mean's error. In 173 test designs the innermost atoms alone moved the mean by at most about 0.25 eV.", "bulk_HSE06_and_r2SCAN_edges_seconds_on_16_CPUs": 4, "structure_relaxed_by_PET_MAD": {"cell_angstrom": [[-9.574, 3.317, 0.0], [-7.66, -6.633, 0.0], [0.0, 0.0, 29.178]], "elements": ["F", "F", "F", "F", "F", "F", "F", "Ca", "Ca", "Ca", "Ca", "Ca", "Ca", "Ca", "F", "F", "F", "F", "F", "F", "F", "F", "F", "F", "F", "F", "F", "F", "Ca", "Ca", "Ca", "Ca", "Ca", "Ca", "Ca", "F", "F", "F", "F", "F", "F", "F", "F", "F", "F", "F", "F", "F", "F", "Ca", "Ca", "Ca", "Ca", "Ca", "Ca", "Ca", "F", "F", "F", "F", "F", "F", "F", "Sc", "Sc", "Sc", "Sc", "Sc", "Sc", "Sc", "Sc", "Sc", "Sc", "Sc", "Sc", "Sc", "Sc", "Sc", "Sc", "Sc", "Sc", "Sc", "Sc", "Sc", "Sc", "Sc", "Sc", "Sc", "Sc", "Sc", "Sc", "Sc", "Sc", "Sc", "Sc", "Sc", "Sc", "Sc", "Sc"], "positions_angstrom": [[-9.57, -1.105, 5.5], [-7.655, 2.212, 5.5], [-5.74, -1.105, 5.5], [-11.485, -4.422, 5.5], [-1.91, -1.105, 5.5], [-7.655, -4.422, 5.5], [-13.4, -1.105, 5.5], [-11.488, -2.213, 6.313], [-9.573, 1.104, 6.313], [-7.658, -2.213, 6.313], [-5.743, 1.104, 6.313], [-3.828, -2.213, 6.313], [-9.573, -5.53, 6.313], [-15.318, -2.213, 6.313], [-13.402, -3.317, 7.116], [-11.487, -0.0, 7.116], [-9.572, -3.317, 7.116], [-7.657, -0.0, 7.116], [-5.742, -3.317, 7.116], [-3.827, -0.0, 7.116], [-17.232, -3.317, 7.116], [-11.489, -2.211, 8.659], [-9.574, 1.105, 8.659], [-7.659, -2.211, 8.659], [-5.744, 1.105, 8.659], [-3.829, -2.211, 8.659], [-9.574, -5.528, 8.659], [-15.319, -2.211, 8.659], [-13.404, -3.317, 9.454], [-11.489, 0.0, 9.454], [-9.574, -3.317, 9.454], [-7.66, 0.0, 9.454], [-5.745, -3.317, 9.454], [-3.83, 0.0, 9.454], [0.0, 0.0, 9.454], [-9.562, -1.199, 10.368], [-7.693, 2.234, 10.34], [-5.83, -1.071, 10.367], [-11.493, -4.462, 10.342], [-1.916, -1.108, 10.334], [-7.587, -4.364, 10.367], [-13.368, -1.09, 10.341], [-13.406, -3.316, 11.879], [-11.34, -0.017, 11.944], [-9.574, -3.556, 12.033], [-7.866, 0.118, 12.026], [-5.54, -3.195, 12.028], [-3.92, -0.119, 11.945], [-9.635, 3.456, 11.945], [-9.595, -1.32, 12.688], [-7.719, 2.334, 12.63], [-5.921, -0.98, 12.685], [-11.568, -4.532, 12.635], [-1.915, -1.106, 12.595], [-7.463, -4.328, 12.685], [-13.271, -1.116, 12.632], [-11.509, -2.422, 13.606], [-9.633, 1.751, 13.912], [-7.659, -2.208, 13.392], [-5.921, 1.228, 13.608], [-3.225, -2.496, 13.915], [-10.12, -5.915, 13.921], [-15.126, -2.122, 13.608], [-17.911, -0.724, 16.228], [-15.331, 1.417, 16.228], [-20.358, -2.898, 15.92], [-14.869, -1.922, 15.844], [-12.219, 0.389, 15.918], [-17.219, -4.156, 15.916], [-21.032, 0.564, 15.844], [-18.47, 2.583, 16.227], [-23.456, -1.982, 15.844], [-18.498, -2.619, 18.504], [-15.95, -0.396, 18.55], [-13.383, 1.861, 18.504], [-15.311, -3.732, 18.414], [-12.805, -1.467, 18.415], [-10.245, 0.737, 18.499], [-21.668, -1.455, 18.417], [-19.167, 0.735, 18.549], [-16.58, 2.957, 18.549], [-17.871, -0.748, 21.086], [-15.318, 1.464, 21.086], [-20.425, -2.959, 21.086], [-14.68, -1.853, 21.086], [-12.127, 0.358, 21.086], [-17.233, -4.064, 21.086], [-21.063, 0.358, 21.086], [-18.51, 2.569, 21.086], [-23.616, -1.853, 21.086], [-18.51, -2.59, 23.678], [-15.956, -0.379, 23.678], [-13.403, 1.832, 23.678], [-15.318, -3.696, 23.678], [-12.765, -1.485, 23.678], [-10.212, 0.726, 23.678], [-21.701, -1.485, 23.678], [-19.148, 0.726, 23.678], [-16.595, 2.938, 23.678]]}, "structure_relaxed_by_DFT": {"cell_angstrom": [[-9.574, 3.317, 0.0], [-7.66, -6.633, 0.0], [0.0, 0.0, 29.178]], "elements": ["F", "F", "F", "F", "F", "F", "F", "Ca", "Ca", "Ca", "Ca", "Ca", "Ca", "Ca", "F", "F", "F", "F", "F", "F", "F", "F", "F", "F", "F", "F", "F", "F", "Ca", "Ca", "Ca", "Ca", "Ca", "Ca", "Ca", "F", "F", "F", "F", "F", "F", "F", "F", "F", "F", "F", "F", "F", "F", "Ca", "Ca", "Ca", "Ca", "Ca", "Ca", "Ca", "F", "F", "F", "F", "F", "F", "F", "Sc", "Sc", "Sc", "Sc", "Sc", "Sc", "Sc", "Sc", "Sc", "Sc", "Sc", "Sc", "Sc", "Sc", "Sc", "Sc", "Sc", "Sc", "Sc", "Sc", "Sc", "Sc", "Sc", "Sc", "Sc", "Sc", "Sc", "Sc", "Sc", "Sc", "Sc", "Sc", "Sc", "Sc", "Sc", "Sc"], "positions_angstrom": [[-9.57, -1.105, 5.5], [-7.655, 2.212, 5.5], [-5.74, -1.105, 5.5], [-11.485, -4.422, 5.5], [-1.91, -1.105, 5.5], [-7.655, -4.422, 5.5], [-13.4, -1.105, 5.5], [-11.488, -2.213, 6.313], [-9.573, 1.104, 6.313], [-7.658, -2.213, 6.313], [-5.743, 1.104, 6.313], [-3.828, -2.213, 6.313], [-9.573, -5.53, 6.313], [-15.318, -2.213, 6.313], [-13.402, -3.317, 7.116], [-11.487, -0.0, 7.116], [-9.572, -3.317, 7.116], [-7.657, -0.0, 7.116], [-5.742, -3.317, 7.116], [-3.827, -0.0, 7.116], [-17.232, -3.317, 7.116], [-11.489, -2.211, 8.659], [-9.574, 1.105, 8.659], [-7.659, -2.211, 8.659], [-5.744, 1.105, 8.659], [-3.829, -2.211, 8.659], [-9.574, -5.528, 8.659], [-15.319, -2.211, 8.659], [-13.404, -3.317, 9.454], [-11.489, 0.0, 9.454], [-9.574, -3.317, 9.454], [-7.66, 0.0, 9.454], [-5.745, -3.317, 9.454], [-3.83, 0.0, 9.454], [0.0, 0.0, 9.454], [-9.621, -1.159, 10.209], [-7.675, 2.269, 10.258], [-5.766, -1.037, 10.208], [-11.531, -4.464, 10.257], [-1.914, -1.106, 10.256], [-7.591, -4.438, 10.208], [-13.346, -1.121, 10.257], [-13.404, -3.317, 11.813], [-11.309, -0.027, 11.824], [-9.67, -3.67, 11.906], [-7.918, 0.26, 11.905], [-5.39, -3.222, 11.902], [-3.943, -0.142, 11.823], [-9.641, 3.487, 11.825], [-9.524, -1.365, 12.552], [-7.737, 2.377, 12.595], [-5.994, -1.019, 12.551], [-11.594, -4.572, 12.594], [-1.915, -1.105, 12.525], [-7.459, -4.248, 12.551], [-13.222, -1.121, 12.593], [-11.497, -2.422, 13.511], [-9.659, 1.892, 13.826], [-7.658, -2.21, 11.733], [-5.922, 1.217, 13.511], [-3.107, -2.532, 13.825], [-10.216, -5.994, 13.826], [-15.132, -2.11, 13.511], [-17.889, -0.658, 16.106], [-15.379, 1.422, 16.106], [-20.302, -2.856, 15.826], [-14.899, -1.916, 15.667], [-12.269, 0.431, 15.826], [-17.217, -4.205, 15.826], [-21.019, 0.595, 15.668], [-18.436, 2.556, 16.106], [-23.446, -1.993, 15.668], [-18.463, -2.618, 18.404], [-15.937, -0.4, 18.454], [-13.394, 1.906, 18.404], [-15.294, -3.746, 18.264], [-12.833, -1.464, 18.264], [-10.272, 0.717, 18.404], [-21.662, -1.42, 18.264], [-19.189, 0.737, 18.454], [-16.578, 2.984, 18.454], [-17.873, -0.735, 20.966], [-15.32, 1.476, 20.966], [-20.426, -2.946, 20.966], [-14.682, -1.841, 20.966], [-12.128, 0.37, 20.966], [-17.235, -4.052, 20.966], [-21.064, 0.37, 20.966], [-18.511, 2.581, 20.966], [-23.618, -1.841, 20.966], [-18.511, -2.578, 23.559], [-15.958, -0.367, 23.559], [-13.405, 1.844, 23.559], [-15.32, -3.684, 23.559], [-12.767, -1.472, 23.559], [-10.213, 0.739, 23.559], [-21.703, -1.472, 23.559], [-19.15, 0.739, 23.559], [-16.596, 2.95, 23.559]]}, "notes_on_the_results": {"warnings": ["The ceramic's top, from which the height is taken, is at its highest F, and 0.44 Å above the bare face's. Of the atoms in its outer 1 Å, 6 of 7 F have risen by 0.13 to 0.45 Å and 1 of 7 F has sunk by 1.65 Å. The rest have kept their heights within 0.1 Å."]}, "run_times": ["search of a film's placings with PET-MAD (99 atoms): 49 s on 16 vCPUs (Intel Xeon).", "r²SCAN+rVV10 relaxation of a slab, 5 runs (36 to 99 atoms): 30 to 1,291 s each on 16 vCPUs (AMD EPYC, Intel Xeon).", "r²SCAN+rVV10 levels of a slab (99 atoms): 52 s on 16 vCPUs (AMD EPYC)."]}